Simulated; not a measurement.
{"material": "amorphous Ta₇₀Si₂₁La₉ oxide", "family": "optical oxide films and glasses", "design": {"base": "Ta", "second": "Si", "second_percent": 21, "third": "La", "third_percent": 9, "fourth": null, "fourth_percent": 0}, "nominal_atomic_percent": {"La": 2.72, "O": 69.74, "Si": 6.35, "Ta": 21.18}, "method": "One cell of this glass, which learned potentials quenched from the melt and DFT then relaxed. One cell's values scatter about the glass's. Springs kept the hot anions from pairing. So fast a quench leaves more disorder than a real glass has, and the composition may really crystallise or unmix. VASP then calculated the cells in r²SCAN+rVV10 at one k-point, without spin. A cell counts as relaxed if no force is over 0.15 eV/Å. A learned potential proposes how the ions follow a strain or a field, and directions in which it slides are pinned. That can leave one cell's modulus a fifth too high. The moduli are Voigt's averages, an upper bound. Neighbours are counted within 1.32 times the cation's usual distance to its three nearest anions, and their means are over the cations. The mean bond length averages each kind of bond's median. The formation energy is from the elements' crystals and molecules, whose runs had their own cutoff and k-meshes, with no correction. The electrons' responses are plain r²SCAN's. The spectrum is of independent electrons on a finer mesh, with the empty bands raised by HSE06's shift. Tauc's line is fitted where α is 30,000 to 200,000 per cm, and no gap is given where it ends well below the cells' lowest transitions. The index is at 633 nm, from ε∞ in a finite field, with that spectrum's dispersion.", "check_against_measurements": {"summary": "Against measurements on dense films and bulk glasses of oxides and oxynitrides, this method's mean error, and its root-mean-square error in a change, were: density 1% low and 5% (45 cases); Young's modulus 18% low and 21% (29 cases); index 1% high and 3% (34 cases); dielectric constant κ 3% low and 37% (76 cases); Tauc gap 13% low and 23% (31 cases, and 1 with no value). Over amorphous materials of all sorts, they were 1% high and 2% for 50 bond lengths, and 1% high and 13% for 53 coordination numbers. No formation energy or thermal conductivity was compared.", "properties": {"density": {"bar": "met", "least_change_taken_as_resolved": "12%"}, "Young's modulus": {"bar": "missed, with an error in a change of 21% (23% among films), against a bar of 11% and 64% for predicting no change", "least_change_taken_as_resolved": "26%"}, "refractive index": {"bar": "missed, with an error in a change of 4.1% among films, against a bar of 3.5% and 19% for predicting no change", "least_change_taken_as_resolved": "7%"}, "dielectric constant κ": {"bar": "missed, with an error in a change of 37% (45% among films), against a bar of 15% and 90% for predicting no change", "least_change_taken_as_resolved": "57%"}, "Tauc gap": {"bar": "missed, with an error in a change of 23%, against a bar of 9% and 39% for predicting no change", "least_change_taken_as_resolved": "26%"}, "mean bond length": {"bar": "missed, with an error in a change of 2.7% among films, against a bar of 2% and 22% for predicting no change", "least_change_taken_as_resolved": "4%"}, "mean coordination number": {"bar": "missed, with an error in a change of 13% (15% among films), against a bar of 10% and 69% for predicting no change", "least_change_taken_as_resolved": "17%"}}}, "atoms_in_the_cell": {"La": 3, "O": 69, "Si": 6, "Ta": 21}, "density_g_per_cm3": 6.31, "youngs_modulus_gpa": 84.428, "mean_coordination": 5.367, "mean_bond_length_angstrom": 1.978, "formation_energy_ev_per_atom": -3.08, "static_dielectric_constant": 14.843, "refractive_index": 1.956, "tauc_gap_ev": 5.0, "bulk_modulus_gpa": 56.463, "shear_modulus_gpa": 33.75, "electronic_dielectric_constant": 3.691, "hse06_gap_between_levels_at_gamma_ev": 5.191, "failures": [], "structure_from_the_learned_potential": {"cubic_cell_side_angstrom": 11.371, "positions_angstrom": {"La": [[6.942, 0.501, 10.33], [10.382, 5.23, 3.511], [2.458, 5.843, 8.478]], "O": [[6.014, 6.595, 0.836], [7.913, 9.466, 6.164], [10.945, 2.712, 9.331], [6.568, 5.565, 8.964], [7.065, 1.98, 3.042], [2.077, 0.104, 5.457], [1.326, 10.338, 2.909], [9.249, 7.168, 6.854], [5.946, 6.569, 3.585], [4.649, 1.659, 3.538], [1.332, 9.024, 5.177], [4.431, 6.831, 9.738], [11.226, 7.077, 4.742], [4.646, 1.273, 10.719], [6.355, 0.111, 1.191], [4.099, 10.028, 7.511], [6.851, 10.855, 8.035], [10.001, 9.057, 1.321], [7.59, 4.724, 2.538], [2.667, 11.026, 0.591], [7.583, 8.546, 2.092], [6.623, 3.15, 7.284], [9.249, 0.697, 8.691], [9.945, 7.707, 10.497], [4.41, 10.456, 2.761], [0.513, 3.452, 2.364], [6.938, 2.715, 9.947], [4.667, 6.172, 7.266], [9.478, 0.247, 2.117], [10.595, 10.855, 6.291], [0.265, 1.332, 0.525], [3.495, 6.249, 4.856], [10.157, 9.701, 4.027], [9.022, 1.259, 11.207], [7.379, 10.637, 3.644], [0.07, 1.005, 3.767], [9.254, 9.523, 8.548], [10.847, 4.859, 5.926], [1.387, 5.702, 3.308], [5.908, 8.077, 5.654], [9.432, 3.005, 2.509], [0.084, 8.338, 7.683], [1.216, 8.017, 9.979], [2.396, 5.949, 11.009], [2.844, 8.192, 3.268], [1.712, 6.716, 6.47], [0.369, 7.107, 0.961], [2.972, 1.029, 8.03], [7.07, 5.849, 6.078], [6.192, 8.197, 8.25], [8.346, 3.62, 4.726], [4.92, 4.334, 10.796], [4.188, 2.033, 6.062], [11.285, 10.692, 9.905], [2.928, 2.651, 1.446], [3.656, 5.215, 1.83], [9.243, 6.477, 1.48], [1.62, 3.471, 7.705], [0.06, 5.588, 8.279], [5.27, 10.966, 5.542], [8.099, 1.014, 6.217], [8.547, 7.049, 4.012], [4.021, 3.51, 8.519], [2.822, 8.27, 0.719], [5.269, 4.086, 4.829], [10.312, 2.387, 6.479], [9.035, 4.015, 7.854], [2.864, 3.393, 4.21], [2.128, 2.317, 10.007]], "Si": [[1.673, 7.377, 0.007], [5.55, 6.771, 8.535], [10.177, 7.572, 0.725], [4.33, 2.764, 4.642], [2.696, 2.541, 8.494], [7.938, 3.278, 3.146]], "Ta": [[10.492, 1.099, 10.189], [7.299, 6.7, 2.246], [2.297, 4.093, 2.603], [8.918, 10.878, 7.194], [3.634, 0.222, 6.417], [0.444, 10.591, 4.741], [5.978, 0.314, 2.939], [5.929, 3.779, 8.928], [10.928, 3.717, 7.669], [3.008, 1.407, 0.047], [5.887, 9.665, 6.919], [1.868, 7.219, 4.531], [8.923, 9.926, 2.689], [2.848, 9.719, 2.075], [7.855, 7.506, 5.67], [10.78, 1.662, 2.191], [4.388, 5.852, 0.174], [11.094, 6.682, 6.66], [5.277, 5.952, 5.261], [8.375, 2.848, 6.457], [10.865, 8.923, 9.334]]}}, "structure_relaxed_by_dft": {"cubic_cell_side_angstrom": 11.304, "positions_angstrom": {"La": [[6.979, 0.508, 10.447], [10.335, 5.095, 3.504], [2.573, 5.707, 8.25]], "O": [[5.938, 6.51, 0.74], [7.868, 9.573, 6.21], [10.931, 2.866, 9.38], [6.626, 5.552, 8.964], [7.039, 1.876, 3.36], [2.036, 0.2, 5.317], [1.355, 10.254, 2.871], [9.178, 7.263, 6.738], [5.891, 6.657, 3.466], [4.572, 1.609, 3.54], [1.315, 8.986, 5.115], [4.43, 6.822, 9.603], [11.114, 7.036, 4.686], [4.621, 1.199, 10.671], [6.327, 0.201, 1.337], [4.03, 9.964, 7.345], [6.734, 10.887, 8.12], [10.19, 8.702, 1.607], [7.407, 4.666, 2.587], [2.666, 10.764, 0.459], [7.558, 8.458, 1.635], [6.55, 3.251, 7.219], [9.171, 0.819, 8.823], [9.836, 7.739, 10.507], [4.354, 10.341, 2.748], [0.408, 3.368, 2.296], [6.954, 2.689, 9.9], [4.816, 6.087, 7.177], [9.354, 11.246, 2.045], [10.55, 10.882, 6.358], [0.424, 1.267, 0.542], [3.496, 6.245, 4.879], [10.074, 9.649, 4.147], [9.219, 1.464, 0.11], [7.269, 10.266, 3.628], [11.174, 0.919, 3.619], [9.127, 9.575, 8.63], [10.784, 4.877, 5.931], [1.36, 5.581, 3.355], [5.88, 8.116, 5.608], [9.26, 2.933, 2.469], [0.04, 8.371, 7.677], [1.156, 8.137, 10.038], [2.335, 5.843, 10.661], [2.822, 8.054, 3.198], [1.685, 6.767, 6.435], [0.379, 6.74, 0.851], [2.92, 0.964, 7.928], [7.17, 5.922, 5.809], [6.237, 8.181, 8.183], [8.385, 3.675, 4.728], [4.852, 4.322, 10.681], [4.163, 2.09, 6.042], [11.26, 10.734, 9.831], [2.912, 2.5, 1.472], [3.451, 5.152, 1.682], [9.163, 6.255, 1.441], [1.618, 3.424, 7.646], [0.105, 5.633, 8.236], [5.309, 10.979, 5.456], [8.006, 1.08, 6.306], [8.452, 7.462, 3.772], [4.01, 3.438, 8.459], [2.889, 7.958, 0.703], [5.26, 4.09, 4.702], [10.256, 2.406, 6.512], [8.979, 4.07, 7.873], [2.81, 3.379, 4.178], [2.104, 2.198, 9.931]], "Si": [[1.653, 7.217, 11.244], [5.619, 6.744, 8.476], [10.158, 7.35, 0.741], [4.284, 2.778, 4.594], [2.689, 2.47, 8.43], [7.83, 3.238, 3.216]], "Ta": [[10.551, 1.218, 10.169], [7.234, 6.648, 2.104], [2.19, 3.965, 2.533], [8.9, 10.924, 7.263], [3.592, 0.262, 6.278], [0.384, 10.553, 4.684], [5.932, 0.231, 3.106], [5.913, 3.78, 8.932], [10.872, 3.77, 7.663], [2.957, 1.271, 0.052], [5.867, 9.697, 6.935], [1.827, 7.164, 4.487], [8.844, 9.574, 2.716], [2.836, 9.575, 2.016], [7.809, 7.676, 5.529], [10.495, 1.52, 2.003], [4.266, 5.855, 0.108], [11.006, 6.734, 6.633], [5.303, 5.957, 5.148], [8.314, 2.915, 6.47], [10.792, 8.952, 9.344]]}}, "run_times": ["melt and quench on the learned potential PET-MAD-S 1.6 (with VASP's single points, to correct its pressure), 6 runs (99 to 103 atoms): 4,128 to 11,709 s each on 4 vCPUs (AMD EPYC, Intel Xeon).", "r²SCAN+rVV10 relaxation in VASP, 6 runs (99 to 103 atoms): 502 to 5,236 s each on 16 vCPUs (AMD EPYC, Intel Xeon).", "r²SCAN response to a field in VASP, 4 runs (99 to 103 atoms): 1,619 to 3,616 s each on 16 vCPUs (AMD EPYC, Intel Xeon).", "r²SCAN+rVV10 force constants in VASP, 4 runs (99 to 103 atoms): 609 to 1,297 s each on 16 vCPUs (AMD EPYC, Intel Xeon).", "r²SCAN+rVV10 elastic constants in VASP, 6 runs (99 to 103 atoms): 910 to 2,158 s each on 16 vCPUs (AMD EPYC, Intel Xeon).", "HSE06 levels in VASP, 4 runs (99 to 103 atoms): 276 to 461 s each on 16 vCPUs (AMD EPYC, Intel Xeon).", "r²SCAN optical spectrum in VASP, 4 runs (99 to 103 atoms): 559 to 993 s each on 16 vCPUs (AMD EPYC, Intel Xeon)."]}